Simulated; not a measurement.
{"formula": "Cu2CdSnTe3S", "space_group": "Cm", "property": "point defect", "of": {"defect": "S vacancy"}, "method": {"name": "DD-RSH-CAM supercell at one k-point, with the atoms held where r²SCAN+rVV10 left them after a search in PBEsol, and corrected for its size", "program": "VASP 6.6.1, with our DFT code for the band gap and the permittivities, and pydefect 0.10.1 for the correction", "known_error": "Seven anion vacancies' levels were 0.2 eV from measured ones on average."}, "notes": ["Those differ slightly, which adds to the error of any difference between the runs, and can by itself fail a check.", "The remaining notes are on the crystal's structure and ground state.", "The ground state's two gaps alone don't show whether spin–orbit coupling has inverted the bands.", "r²SCAN+rVV10 puts Cu's and Ag's filled d levels too high, so such a compound's gap is typically 0.6 to 1.1 eV too narrow, and can close."], "caution": "Some of these results are doubtful; see the notes after them.", "values": {"host_band_gap_eV": 0.86, "stable_charges": [0], "further_charges_may_be_stable": true, "transition_levels": []}, "structure": {"cell": {"a": 8.544, "b": 8.569, "c": 7.3, "beta": 125.2}, "sites": [["Cu", "4b", 0, 0.2241, 0], ["Cd", "2a", 0.4687, 0, 0.4588], ["Sn", "2a", 0.0053, 0, 0.4693], ["Te", "2a", 0.6062, 0, 0.1873], ["Te", "4b", 0.1336, 0.25, 0.763], ["S", "2a", 0.101, 0, 0.2046]], "relaxed_in": "r²SCAN+rVV10", "starting_structure": "a calculated one from the Open Quantum Materials Database"}, "ground_state": {"method": "r²SCAN+rVV10", "program": "our DFT code", "energy_above_hull_meV_per_atom": 32, "magnetic_order": "none"}, "notes_on_the_results": {"notes": ["Charges from +2 to 0 were calculated, in a supercell of 48 atoms whose images lie 11.3 Å apart. There, at one mean-value k-point, away from Γ, VASP relaxed six defect structures with PBEsol, and then, with r²SCAN+rVV10, the best at each charge that the defect held. A relaxation stops, often at its first step in the second functional, once it is predicted to gain under 4 meV more in the first or 8 meV in the second, and that gain is counted. One that runs out of steps may have up to 50 meV left. The size correction (after Kumagai and Oba) uses a static permittivity of 12.5 to 14.3 by axis, from our DFT code's perturbation theory with r²SCAN. That functional gives this crystal a direct gap of only 0.22 eV, so the permittivity is a rough one, from a coarse k-mesh that avoids the points of high symmetry.", "VASP then ran DD-RSH-CAM on one of the defect's structures and on the perfect cell, with the atoms held. Those are the states that were stable in r²SCAN or might become so, and the hybrid hasn't tested any other charge. The valence-band top is the perfect cell's highest level, moved by r²SCAN's step from its k-point to the true top, and the gap of 0.9 eV is DD-RSH-CAM's by our DFT code. These values leave out spin–orbit coupling, which narrows the ground state's gap by 0.08 eV. DD-RSH-CAM's share of exact exchange falls from 100% at short range to 8% at long range, which is the inverse of the crystal's electronic permittivity, and is half way between at 0.4 Å. In our tests DD-RSH-CAM gives Cu₂O its measured gap, but makes those of CuCl, CuBr and CuI 0.5 to 0.8 eV too wide.", "The defect is neutral at every Fermi level, with no level found in the gap. No positive state was found to be stable in the gap. No negative state was found to be stable in the gap.", "Counting from the valence-band top, the study from r²SCAN+rVV10's energies, in HSE06's gap of 0.7 eV, has no level in the gap.", "At a charge of 0, its 2 nearest Cu (at first 2.28 Å away) move about 0.85 Å outwards, its nearest Sn (at first 2.49 Å away) moves about 0.55 Å inwards, and its nearest Cd (at first 2.57 Å away) moves about 0.05 Å inwards.", "No run was made at a negative charge, since the search stops where PBEsol shows no level of the defect's own for more electrons, so such a state isn't ruled out."]}, "run_times": {"this_property": ["Our DFT code, r²SCAN DFPT permittivity and Born charges with their ground state (8 atoms, 180 k-points, 1,210-point k-mesh for the density and further k-points of its own for the field's response): 5.3 min on 16 vCPUs (AMD EPYC).", "Our DFT code, RPA@r²SCAN dielectric matrix at one q-point with its ground state (8 atoms, 4 k-points, 911 empty bands, 150 eV screening cutoff): 40 s on 16 vCPUs (AMD EPYC).", "Our DFT code, DD-RSH-CAM single point, 2 runs (8 atoms, 75 k-points): 2.2 to 2.6 min each on 16 vCPUs (AMD EPYC).", "Our DFT code, DD-RSH-CAM's screened stand-in single point with band energies, 2 runs (8 atoms, 75 k-points): 3.1 min (bands at 3 k-points) and 4.0 min (bands at 5 k-points) on 16 vCPUs (AMD EPYC).", "Our DFT code, r²SCAN single point, 2 runs (8 atoms): 8 s (45 k-points) and 16 s (180 k-points) on 4 vCPUs (AMD EPYC).", "Our DFT code, r²SCAN single point with band energies (8 atoms, 5×5×5 k-mesh, bands at 172 k-points): 20 s on 16 vCPUs (AMD EPYC).", "Our DFT code, r²SCAN single point with band energies, 2 runs (8 atoms, 5×5×5 k-mesh): 13 s (bands at 10 k-points) and 15 s (bands at 15 k-points) on 4 vCPUs (AMD EPYC).", "Our DFT code, HSE06 single point with band energies, 2 runs (8 atoms, 75 k-points): 96 s (bands at 5 k-points) and 2.2 min (bands at 3 k-points) on 16 vCPUs.", "Our DFT code, HSE06 single point (8 atoms, 75 k-points): 1.9 min on 16 vCPUs (Intel Xeon).", "Our DFT code, r²SCAN single point with band energies (8 atoms, 100 k-points, bands at 4 k-points): 23 s on 4 vCPUs (Intel Xeon 6975P-C).", "Our DFT code, r²SCAN DFPT permittivity and Born charges with their ground state (8 atoms, 45 k-points): 7.6 min on 4 vCPUs (AMD EPYC 9R45).", "Our DFT code, r²SCAN DFPT Γ-point phonons with their ground state (8 atoms, 45 k-points): 41 min on 4 vCPUs (Intel Xeon 6975P-C).", "pydefect, finite-size charge corrections, 3 runs: 2 to 3 s each on 4 vCPUs (Intel Xeon), summing to 8 s.", "Its runs, timed or not, include those on the perfect crystal, and the semilocal search for the defect's structures."]}}